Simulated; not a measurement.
{"material": "amorphous La₄₃Zr₃₈Hf₁₉ oxide", "family": "amorphous high-κ oxides", "design": {"base": "La", "second": "Zr", "second_percent": 38, "third": "Hf", "third_percent": 19, "fourth": null, "fourth_percent": 0, "nitrogen": 0}, "nominal_atomic_percent": {"Hf": 6.82, "La": 15.44, "O": 64.09, "Zr": 13.64}, "method": "One cell of this glass, which learned potentials quenched from the melt and DFT then relaxed. One cell's values scatter about the glass's. Springs kept the hot anions from pairing. So fast a quench leaves more disorder than a real glass has, and the composition may really crystallise or unmix. VASP then calculated the cells in r²SCAN+rVV10 at one k-point, without spin. A cell counts as relaxed if no force is over 0.15 eV/Å. A learned potential proposes how the ions follow a strain or a field, and directions in which it slides are pinned. That can leave one cell's modulus a fifth too high. The moduli are Voigt's averages, an upper bound. Neighbours are counted within 1.32 times the cation's usual distance to its three nearest anions, and their means are over the cations. The mean bond length averages each kind of bond's median. The formation energy is from the elements' crystals and molecules, whose runs had their own cutoff and k-meshes, with no correction. The electrons' responses are plain r²SCAN's. The spectrum is of independent electrons on a finer mesh, with the empty bands raised by HSE06's shift. Tauc's line is fitted where α is 30,000 to 200,000 per cm, and no gap is given where it ends well below the cells' lowest transitions. The index is at 633 nm, from ε∞ in a finite field, with that spectrum's dispersion.", "check_against_measurements": {"summary": "Against measurements on dense films and bulk glasses of oxides and oxynitrides, this method's mean error, and its root-mean-square error in a change, were: density 1% low and 5% (45 cases); Young's modulus 18% low and 21% (29 cases); index 1% high and 3% (34 cases); dielectric constant κ 3% low and 37% (76 cases); Tauc gap 13% low and 23% (31 cases, and 1 with no value). Over amorphous materials of all sorts, they were 1% high and 2% for 50 bond lengths, and 1% high and 13% for 53 coordination numbers. No formation energy or thermal conductivity was compared.", "properties": {"density": {"bar": "met", "least_change_taken_as_resolved": "12%"}, "Young's modulus": {"bar": "missed, with an error in a change of 21% (23% among films), against a bar of 11% and 64% for predicting no change", "least_change_taken_as_resolved": "26%"}, "refractive index": {"bar": "missed, with an error in a change of 4.1% among films, against a bar of 3.5% and 19% for predicting no change", "least_change_taken_as_resolved": "7%"}, "dielectric constant κ": {"bar": "missed, with an error in a change of 37% (45% among films), against a bar of 15% and 90% for predicting no change", "least_change_taken_as_resolved": "57%"}, "Tauc gap": {"bar": "missed, with an error in a change of 23%, against a bar of 9% and 39% for predicting no change", "least_change_taken_as_resolved": "26%"}, "mean bond length": {"bar": "missed, with an error in a change of 2.7% among films, against a bar of 2% and 22% for predicting no change", "least_change_taken_as_resolved": "4%"}, "mean coordination number": {"bar": "missed, with an error in a change of 13% (15% among films), against a bar of 10% and 69% for predicting no change", "least_change_taken_as_resolved": "17%"}}}, "known_limit": "In the comparison with measurements, five of nine films with much La or Zr had a calculated κ of 1.6 to 1.8 times the measured one, though two of LaLuO₃ had a third too little. So a rise in κ that comes from adding either may not be real.", "atoms_in_the_cell": {"Hf": 7, "La": 16, "O": 66, "Zr": 14}, "density_g_per_cm3": 6.511, "youngs_modulus_gpa": 125.783, "mean_coordination": 6.568, "mean_bond_length_angstrom": 2.307, "formation_energy_ev_per_atom": -3.726, "bulk_modulus_gpa": 115.288, "shear_modulus_gpa": 47.711, "failures": [], "structure_from_the_learned_potential": {"cubic_cell_side_angstrom": 11.402, "positions_angstrom": {"Hf": [[11.015, 4.434, 1.703], [10.345, 1.6, 0.176], [1.892, 4.194, 7.475], [1.342, 1.768, 2.591], [4.935, 9.952, 7.906], [0.603, 1.518, 8.488], [9.89, 8.471, 9.701]], "La": [[6.819, 0.95, 5.64], [3.282, 1.23, 5.286], [8.124, 0.704, 8.899], [10.94, 7.097, 6.565], [7.345, 6.126, 1.159], [10.434, 10.966, 5.288], [2.615, 10.813, 11.27], [7.311, 9.966, 0.898], [4.163, 1.639, 8.782], [4.365, 3.871, 2.535], [9.484, 4.446, 9.972], [10.092, 3.279, 5.631], [8.134, 2.14, 2.573], [3.643, 6.545, 9.398], [1.991, 9.263, 3.847], [1.661, 5.441, 3.982]], "O": [[11.086, 1.28, 6.741], [9.267, 0.101, 1.158], [6.588, 7.457, 5.306], [0.505, 0.423, 0.798], [11.048, 4.333, 3.671], [6.119, 0.195, 7.942], [6.975, 4.901, 10.608], [9.345, 5.525, 5.975], [6.093, 9.989, 5.916], [5.977, 7.555, 10.834], [4.048, 10.556, 3.889], [3.007, 5.894, 7.021], [1.243, 11.022, 8.966], [6.605, 3.798, 1.775], [6.292, 1.108, 0.93], [9.256, 4.693, 0.942], [8.151, 3.748, 4.249], [9.175, 8.703, 1.629], [0.852, 9.456, 6.038], [6.645, 10.732, 3.159], [5.113, 2.471, 6.748], [2.726, 7.338, 2.222], [8.702, 9.975, 10.113], [6.243, 2.599, 9.272], [0.21, 8.296, 8.515], [1.786, 3.843, 1.658], [8.578, 10.677, 6.858], [4.66, 10.027, 1.119], [8.874, 7.802, 7.969], [1.225, 0.38, 3.994], [3.072, 1.092, 1.764], [10.898, 9.682, 3.287], [6.107, 8.143, 2.383], [6.179, 4.881, 5.837], [0.664, 4.949, 6.091], [8.461, 2.386, 11.066], [2.048, 1.85, 10.098], [5.527, 5.793, 8.186], [3.017, 8.211, 11.05], [1.426, 9.487, 1.544], [10.381, 1.214, 9.603], [6.361, 8.449, 8.105], [2.27, 2.261, 7.24], [4.87, 5.868, 1.295], [8.513, 6.479, 3.19], [1.695, 5.775, 10.933], [0.25, 3.641, 8.492], [10.699, 2.33, 2.134], [11.37, 3.403, 11.237], [0.376, 7.341, 4.389], [3.995, 5.281, 4.381], [8.897, 6.87, 10.401], [9.309, 8.425, 5.187], [3.97, 8.02, 4.899], [8.022, 2.492, 7.121], [11.227, 8.662, 11.222], [11.358, 6.499, 1.903], [8.057, 5.1, 8.285], [5.263, 1.798, 3.757], [2.343, 2.872, 3.972], [3.346, 10.882, 6.964], [4.256, 10.793, 9.605], [8.937, 1.179, 4.555], [4.239, 3.238, 0.038], [3.428, 8.468, 8.084], [3.04, 4.248, 9.164]], "Zr": [[2.176, 3.681, 10.972], [5.556, 9.094, 4.146], [4.654, 6.323, 5.901], [4.947, 0.326, 2.329], [7.804, 5.607, 4.846], [6.536, 3.837, 7.584], [1.775, 9.579, 7.759], [10.814, 10.071, 1.327], [4.497, 7.79, 1.103], [6.318, 3.082, 11.269], [1.368, 7.451, 0.671], [10.055, 7.745, 3.291], [7.781, 8.85, 6.569], [7.103, 6.75, 9.163]]}}, "structure_relaxed_by_dft": {"cubic_cell_side_angstrom": 11.397, "positions_angstrom": {"Hf": [[11.025, 4.442, 1.698], [10.339, 1.592, 0.175], [1.871, 4.19, 7.483], [1.329, 1.766, 2.588], [4.941, 9.933, 7.892], [0.604, 1.505, 8.484], [9.893, 8.46, 9.69]], "La": [[6.824, 0.94, 5.631], [3.272, 1.238, 5.271], [8.133, 0.714, 8.877], [10.945, 7.107, 6.55], [7.354, 6.129, 1.155], [10.429, 10.964, 5.282], [2.611, 10.803, 11.259], [7.308, 9.969, 0.896], [4.171, 1.613, 8.757], [4.364, 3.87, 2.545], [9.458, 4.412, 9.976], [10.086, 3.283, 5.636], [8.147, 2.147, 2.562], [3.633, 6.53, 9.39], [1.991, 9.261, 3.849], [1.663, 5.436, 4.002]], "O": [[11.085, 1.279, 6.735], [9.264, 0.099, 1.156], [6.592, 7.474, 5.301], [0.507, 0.428, 0.796], [11.047, 4.314, 3.667], [6.112, 0.196, 7.952], [6.965, 4.897, 10.593], [9.331, 5.541, 5.973], [6.084, 9.988, 5.926], [5.985, 7.56, 10.835], [4.044, 10.559, 3.888], [2.983, 5.885, 7.006], [1.228, 11.009, 8.964], [6.603, 3.801, 1.77], [6.286, 1.098, 0.928], [9.253, 4.683, 0.952], [8.134, 3.739, 4.26], [9.164, 8.691, 1.627], [0.851, 9.454, 6.044], [6.639, 10.729, 3.173], [5.117, 2.47, 6.731], [2.729, 7.341, 2.215], [8.712, 9.976, 10.109], [6.24, 2.601, 9.266], [0.242, 8.262, 8.522], [1.778, 3.834, 1.663], [8.568, 10.688, 6.847], [4.654, 10.028, 1.122], [8.892, 7.812, 7.963], [1.219, 0.388, 3.997], [3.069, 1.091, 1.77], [10.89, 9.682, 3.277], [6.103, 8.143, 2.376], [6.163, 4.898, 5.847], [0.633, 4.941, 6.102], [8.452, 2.384, 11.082], [2.053, 1.833, 10.086], [5.521, 5.797, 8.189], [3.016, 8.203, 11.033], [1.424, 9.483, 1.543], [10.366, 1.242, 9.591], [6.371, 8.443, 8.108], [2.261, 2.263, 7.234], [4.875, 5.867, 1.301], [8.511, 6.477, 3.197], [1.695, 5.759, 10.942], [0.239, 3.636, 8.508], [10.692, 2.333, 2.122], [11.365, 3.394, 11.238], [0.386, 7.346, 4.386], [4.006, 5.304, 4.377], [8.912, 6.86, 10.4], [9.304, 8.445, 5.172], [3.963, 8.032, 4.899], [8.027, 2.505, 7.122], [11.23, 8.66, 11.212], [11.354, 6.503, 1.91], [8.048, 5.098, 8.282], [5.255, 1.797, 3.754], [2.327, 2.877, 3.977], [3.353, 10.889, 6.966], [4.246, 10.764, 9.592], [8.937, 1.178, 4.546], [4.234, 3.233, 0.046], [3.451, 8.439, 8.041], [3.034, 4.235, 9.157]], "Zr": [[2.177, 3.663, 10.97], [5.56, 9.094, 4.146], [4.645, 6.345, 5.914], [4.941, 0.328, 2.323], [7.79, 5.599, 4.845], [6.524, 3.835, 7.577], [1.789, 9.565, 7.757], [10.806, 10.061, 1.32], [4.501, 7.788, 1.094], [6.31, 3.079, 11.265], [1.37, 7.45, 0.67], [10.049, 7.739, 3.287], [7.789, 8.848, 6.565], [7.104, 6.742, 9.167]]}}, "run_times": ["melt and quench on the learned potential PET-MAD-S 1.6 (with VASP's single points, to correct its pressure), 6 runs (103 atoms): 6,460 to 9,721 s each on 4 vCPUs (AMD EPYC).", "r²SCAN+rVV10 relaxation in VASP, 6 runs (103 atoms): 462 to 1,492 s each on 16 vCPUs (AMD EPYC, Intel Xeon).", "r²SCAN response to a field in VASP, 4 runs (103 atoms): 4,055 to 5,670 s each on 16 vCPUs (AMD EPYC, Intel Xeon).", "r²SCAN+rVV10 force constants in VASP, 4 runs (103 atoms): 994 to 3,638 s each on 16 vCPUs (AMD EPYC, Intel Xeon).", "r²SCAN+rVV10 elastic constants in VASP, 6 runs (103 atoms): 1,569 to 6,300 s each on 16 vCPUs (AMD EPYC, Intel Xeon).", "HSE06 levels in VASP, 4 runs (103 atoms): 456 to 866 s each on 16 vCPUs (AMD EPYC, Intel Xeon).", "r²SCAN optical spectrum in VASP, 4 runs (103 atoms): 1,088 to 2,100 s each on 16 vCPUs (AMD EPYC).", "a step, with no result: 3,537 s on 16 vCPUs (Intel Xeon)."]}